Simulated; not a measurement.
{"film": "amorphous In–Ga–Zn oxide (In:Ga:Zn = 2:1:1)", "defect": "an oxygen vacancy", "method": "Plane-wave PAW DFT in VASP 6.6.1, with the potentials In_d, Ga_d_GW, Zn, O and H, at 450 eV, in a periodic amorphous cell of about 72 metal atoms, made self-consistent at the one k-point (¼, ¼, ¼). Each run begins with a rough one in PBEsol, which in a charged cell gives a BRMIX warning, as it starts from neutral atoms. Every run is a single point at a structure that r²SCAN relaxed in our DFT code, in a cell that a learned potential had quenched. A defect's structure is a minimum from a search about one site. It needn't be the lowest there, nor its charge the stable one. The cell has one defect for about 100 O, and a uniform background cancels any charge. Its O are matched to the perfect film's by the least movement, which also names any vacant site, and a distance from the defect is from the nearest of that site and its H. r²SCAN and LAK are meta-GGAs, and HSE06 is a screened hybrid. A hyperfine coupling, as ESR or ENDOR sees it, is between the cell's one unpaired electron and a nucleus, with the atoms at rest, scalar relativity and no spin–orbit coupling. It has an isotropic (Fermi contact) part and a dipolar one, and its principal values include both. The core's polarisation is included for O, and left out for the metals. The nuclear g-factors are 5.586 for ¹H, −0.758 for ¹⁷O, 1.231 for ¹¹⁵In, 1.344 for ⁶⁹Ga and 0.350 for ⁶⁷Zn, from PySCF's table. An atom's spin is that within its own sphere, so the atoms' spins add up to less than one, and H's small sphere holds only about 37% of a neutral H atom's. The spread is the share of the atoms over which the spin lies, by the participation ratio of their spins' sizes. The pattern's standard deviation is that in field of all the ESR lines together, resolved splittings included, from the couplings of all the cell's In, Ga and H, taken as those isotopes, over all directions, at a g of 2 and in a much greater field. It isn't one line's width, and where one nucleus gives most of it, ESR may see separate lines. In, Ga and Zn count as bonded to O within 2.65, 2.35 and 2.5 Å, and to H within 2.45, 2.2 and 2.25, and H to O within 1.3.", "film's_making": "The film is modelled by 8 cubic, periodic and stoichiometric cells of 171 atoms, with no surface and no hydrogen of their own. A learned potential cooled each from a melt, at 10 K/ps from 1,900 to 700 K, at no pressure. r²SCAN relaxed the cells to zero pressure, though a cube keeps a shear stress of about 1 GPa, and aged them: it put a vacancy (neutral, and +2) or a proton at each O, or a hydride beside each metal atom, relaxed, undid that and relaxed again, and kept any form that was over 0.04 eV lower with no O–O or metal–metal bond. A wider search can still find lower ones. A sputtered or ALD film isn't made so, and its structure may differ.", "known_errors": "Such a form is almost never the stable one, and many sites have none. Of about 2,100, 99% lay over the mean of the two neighbouring charges in HSE06, and a neutral H atom by 1.7 to 3.2 eV. In eight small radicals in r²SCAN, each element's largest principal values were on average within 3% of those of PySCF with all electrons. In another, whose spin lies in a p orbital of O, r²SCAN's isotropic part there was 50% too large, and HSE06's 4%. At a Zn with spin in its d shell, the core's term that is left out can exceed the isotropic coupling. In six defects' cells in r²SCAN, four k-points moved the largest isotropic coupling by at most 3%, though in three the gap closed, so a larger cell, which wasn't tried, might not hold the electron so. LAK's and HSE06's values are at r²SCAN's structure, and would differ at their own. No second code has repeated a film.", "lab_check": "Against the largest principal values at ten nuclei, of interstitial Zn in ZnSe, H in CaF₂, muonium in MgO and the radicals ZnH, GaO and InO, HSE06's median miss was 5%, with eight within 30%, which passes our bars of 15% and three quarters. r²SCAN's was 5%, and LAK's 6%. But the only Ga and In among them, in GaO and InO, were 46 and 68% too small in HSE06, 30 and 44% in r²SCAN, and 10 and 12% in LAK. We found no measured coupling of a vacancy, or in a film.", "series": "Hyperfine couplings: oxygen vacancies in amorphous In–Ga–Zn oxide (In:Ga:Zn = 2:1:1)", "cell": {"name": "cell 4, site 132", "atoms_with_no_defect": "In36 Ga18 Zn18 O99", "side_Å": 13.0, "film's_density_g/cm³": 6.1}, "charge": "+1", "metals_about_the_vacant_site_in_the_perfect_film": "In2Zn2", "atoms_within_4_Å_of_the_defect_or_described_below,_by_their_numbers_in_this_cell,_xyz_in_Å": "the vacant site: 0.00 0.00 0.00; Zn 59: 0.44 1.70 0.21; Zn 67: -1.59 0.17 1.08; In 34: -0.80 -0.26 -1.82; In 10: 1.45 -1.10 1.56; O 134: 1.86 0.86 1.28; O 163: -0.52 -1.25 2.07; O 165: -0.98 2.22 -1.00; O 108: 0.04 -2.22 -1.77; O 137: -2.85 0.23 -0.30; O 93: -2.13 -2.42 -0.04; O 111: 0.64 0.71 -3.10; O 116: 2.33 -2.31 0.23; O 113: 1.82 2.60 -0.92; O 103: 0.33 3.23 1.45; Ga 38: -1.60 -2.79 1.73; O 120: -2.41 0.54 2.79; In 31: 0.49 2.79 -2.55; O 83: -2.38 0.02 -3.16; Zn 57: -0.83 -0.25 3.87; In 14: -1.76 4.13 -0.47; In 20: -4.41 1.71 -0.20", "about_this_form": ["In r²SCAN this form's highest filled level lies over the conduction edge or within 0.6 eV of it, so in a larger cell the band may take its electrons.", "The perfect film here is a lower form of the cell, to which the search for this defect led."], "electrons": "one more than O²⁻, OH⁻, H⁻ and H₂ need", "spin's_spread": {"r²SCAN": 0.1, "LAK": 0.086, "HSE06": 0.076}, "atom_with_the_most_spin_in_its_sphere": {"r²SCAN": "In 34", "LAK": "In 34", "HSE06": "In 34"}, "nuclei,_which_are_any_H_and_the_atoms_with_the_most_spin_or_contact_density": [{"nucleus": "¹¹⁵In of atom 34", "neighbours": "O at 2.09, 2.13, 2.15, 2.60 and 2.61 Å; nearest metal Zn at 3.04 Å", "from_the_defect_Å": 2.01, "in_the_perfect_film": "O at 2.08, 2.09, 2.09 and 2.11 Å; nearest metal Zn at 3.22 Å", "moved_from_there_Å": 0.21, "spin_in_s,_p_and_d": {"r²SCAN": "0.062 0.033 0.004", "LAK": "0.065 0.038 0.003", "HSE06": "0.074 0.037 0.005"}, "isotropic_coupling_MHz": {"r²SCAN": 1909, "LAK": 1818, "HSE06": 2100}, "principal_values_MHz": {"r²SCAN": [1871, 1874, 1983], "LAK": [1774, 1778, 1902], "HSE06": [2054, 2058, 2187]}}, {"nucleus": "¹⁷O of atom 165", "neighbours_(and_how_many_O_each_metal_has)": "Zn at 1.93 Å (4 O), In at 2.13 Å (5 O), In at 2.22 Å (6 O), In at 2.61 Å (5 O)", "from_the_defect_Å": 2.62, "in_the_perfect_film": "Zn at 1.94 Å (4 O), In at 2.03 Å (5 O), In at 2.17 Å (6 O)", "moved_from_there_Å": 0.24, "spin_in_s,_p_and_d": {"r²SCAN": "0.010 0.058 0.000", "LAK": "0.010 0.060 0.000", "HSE06": "0.011 0.059 0.000"}, "isotropic_coupling_MHz": {"r²SCAN": -89, "LAK": -92, "HSE06": -100}, "principal_values_MHz": {"r²SCAN": [-77, -78, -111], "LAK": [-81, -81, -113], "HSE06": [-87, -88, -125]}}, {"nucleus": "⁶⁷Zn of atom 67", "neighbours": "O at 1.87, 1.93 and 2.04 Å; nearest metal Zn at 2.68 Å", "from_the_defect_Å": 1.93, "in_the_perfect_film": "O at 1.89, 1.93, 1.96 and 2.17 Å; nearest metal Zn at 2.81 Å", "moved_from_there_Å": 0.15, "spin_in_s,_p_and_d": {"r²SCAN": "0.022 0.019 0.011", "LAK": "0.024 0.023 0.010", "HSE06": "0.026 0.022 0.010"}, "isotropic_coupling_MHz": {"r²SCAN": 102, "LAK": 104, "HSE06": 115}, "principal_values_MHz": {"r²SCAN": [95, 100, 109], "LAK": [97, 102, 113], "HSE06": [109, 113, 124]}}, {"nucleus": "¹⁷O of atom 134", "neighbours_(and_how_many_O_each_metal_has)": "Zn at 1.97 Å (4 O), In at 2.02 Å (4 O), In at 2.23 Å (6 O), In at 2.48 Å (6 O)", "from_the_defect_Å": 2.42, "in_the_perfect_film": "In at 2.07 Å (5 O), In at 2.22 Å (6 O), In at 2.29 Å (6 O), In at 2.31 Å (6 O)", "moved_from_there_Å": 0.62, "spin_in_s,_p_and_d": {"r²SCAN": "0.005 0.042 0.000", "LAK": "0.005 0.046 0.000", "HSE06": "0.006 0.042 0.000"}, "isotropic_coupling_MHz": {"r²SCAN": -48.3, "LAK": -50.4, "HSE06": -49.6}, "principal_values_MHz": {"r²SCAN": [-39.5, -40.2, -65.3], "LAK": [-41.7, -42.4, -67.2], "HSE06": [-40.7, -41.2, -66.9]}}, {"nucleus": "¹¹⁵In of atom 14", "neighbours": "O at 2.04, 2.13, 2.22, 2.25 and 2.34 Å; nearest metal Zn at 3.11 Å", "from_the_defect_Å": 4.52, "in_the_perfect_film": "O at 2.01, 2.03, 2.20, 2.26 and 2.40 Å; nearest metal Zn at 3.09 Å", "moved_from_there_Å": 0.14, "spin_in_s,_p_and_d": {"r²SCAN": "0.011 0.005 0.001", "LAK": "0.010 0.005 0.001", "HSE06": "0.012 0.005 0.001"}, "isotropic_coupling_MHz": {"r²SCAN": 331, "LAK": 281, "HSE06": 327}, "principal_values_MHz": {"r²SCAN": [326, 326, 342], "LAK": [275, 276, 292], "HSE06": [321, 321, 339]}}, {"nucleus": "¹¹⁵In of atom 20", "neighbours": "O at 2.06, 2.15, 2.18, 2.20 and 2.28 Å; nearest metal In at 3.32 Å", "from_the_defect_Å": 4.73, "in_the_perfect_film": "O at 2.07, 2.10, 2.21, 2.22 and 2.29 Å; nearest metal In at 3.32 Å", "moved_from_there_Å": 0.02, "spin_in_s,_p_and_d": {"r²SCAN": "0.006 0.001 0.000", "LAK": "0.006 0.001 0.000", "HSE06": "0.006 0.002 0.000"}, "isotropic_coupling_MHz": {"r²SCAN": 191, "LAK": 156, "HSE06": 170}, "principal_values_MHz": {"r²SCAN": [189, 189, 195], "LAK": [154, 154, 161], "HSE06": [167, 168, 175]}}], "ESR_pattern's_standard_deviation_mT": {"whole": {"r²SCAN": 201.8, "LAK": 190.6, "HSE06": 219.8}, "without_the_nucleus_that_adds_most": {"r²SCAN": 48.1, "LAK": 38.9, "HSE06": 43.0}}, "run_times": ["r²SCAN single point with spin, and hyperfine couplings, in VASP (170 atoms): 2,064 s on 16 vCPUs (Intel Xeon).", "LAK single point with spin, and hyperfine couplings, in VASP (170 atoms): 2,905 s on 16 vCPUs (Intel Xeon).", "HSE06 single point with spin, and hyperfine couplings, in VASP (170 atoms): 3,773 s on 32 vCPUs (AMD EPYC)."]}